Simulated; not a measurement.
{"formula": "CuNiFeTe3", "space_group": "P2_1/m", "property": "orbital make-up of the electronic states", "method": {"name": "r²SCAN+rVV10, with Löwdin's projections of the states", "program": "our DFT code", "known_error": "In our tests on 61 crystals, our DFT code and VASP agreed within 0.05 eV on a centre and 1 point on a share nine times in ten, but another choice of orbitals often changes a share by 10 to 60% of itself, and typically moves a centre by 0.1 eV, or by 0.3 for an early metal's d and 0.7 for a metal's p."}, "notes": ["Our DFT code projects the states on free atoms' orbitals, made orthogonal by Löwdin's method, and our own script averages over energy, so counts and shares are approximate.", "A shell's centre is the mean energy of the middle 80% of its filled states, over all its element's atoms, and its marks are the means around their 10% and 90% points. Its count includes its share of the bonds, so a formally empty shell has one too.", "Energies are from the Fermi level, and states are counted down to −12 eV, or −17 for Te 5s and Te 5p. A shell may have gaps between its marks, so its centre is a mean and needn't be a level. Weight in a distant band can pull a mark far out, and the centre too.", "Densities of states are of both spins, and are converged to about 5%, except beside narrow peaks and in dips. Those at the Fermi level are averaged over about 0.1 eV, so beside a steep edge they take in its tail.", "The rest of the states lies in shells that aren't named, such as most elements' outer s, or in no orbital, as between the atoms. Most metals' empty p shells aren't projected on, so their neighbours' counts and shares take in part of that weight.", "These states are calculated without spin–orbit coupling, which would split Te 5p.", "The remaining notes are on the crystal's structure and ground state.", "A non-collinear magnetic order, of which none was calculated, may be lower.", "r²SCAN+rVV10 can give a metal moments that are too large, or that the real one lacks, and can choose the wrong order."], "caution": "The crystal's structure or ground state is in some doubt; see the notes after the results.", "values": {"filled_shells": {"Cu 3d": {"electrons_per_atom": 9.7, "centre_eV": -2.98, "lower_mark_eV": -4.1, "upper_mark_eV": -1.6}, "Ni 3d": {"electrons_per_atom": 8.9, "centre_eV": -2.2, "lower_mark_eV": -4.1, "upper_mark_eV": -0.8}, "Fe 3d": {"electrons_per_atom": 6.5, "centre_eV": -3.52, "lower_mark_eV": -5.1, "upper_mark_eV": -0.9}, "Te 5s": {"electrons_per_atom": 1.9, "centre_eV": -11.59, "lower_mark_eV": -12.7, "upper_mark_eV": -6.8}, "Te 5p": {"electrons_per_atom": 4.4, "centre_eV": -3.3, "lower_mark_eV": -5.7, "upper_mark_eV": -0.7}}, "states_at_the_fermi_level_per_eV_per_atom": 0.49, "mean_states_per_eV_per_atom_in_ranges_from_the_fermi_level": {"−1.5 to 0 eV": 0.86, "−0.3 to 0 eV": 0.5, "0 to 0.3 eV": 0.45, "0 to 1.5 eV": 0.66}, "shares_at_the_fermi_level_percent": {"Te 5p": 49, "Fe 3d": 21, "Ni 3d": 18, "Cu 3d": 6, "Te 5s": 1, "the rest": 5}, "states_at_the_fermi_level_per_eV_per_atom_of_its_element": {"Cu 3d": 0.17, "Ni 3d": 0.52, "Fe 3d": 0.61, "Te 5s": 0.009, "Te 5p": 0.48}}, "structure": {"cell": {"a": 7.392, "b": 3.741, "c": 10.015, "beta": 105.79}, "sites": [["Cu", "2e", 0.0974, 0.25, 0.0809], ["Ni", "2e", 0.5404, 0.25, 0.427], ["Fe", "2e", 0.6946, 0.25, 0.6973], ["Te", "2e", 0.0636, 0.25, 0.8164], ["Te", "2e", 0.2309, 0.25, 0.493], ["Te", "2e", 0.456, 0.25, 0.1695]], "relaxed_in": "r²SCAN+rVV10", "starting_structure": "a calculated one from the Open Quantum Materials Database"}, "ground_state": {"method": "r²SCAN+rVV10", "program": "our DFT code", "energy_above_hull_meV_per_atom": 43, "magnetic_order": "antiferromagnetic"}, "notes_on_the_results": {"notes": ["Within 1.5 eV of the Fermi level the density of states, per eV and atom and averaged over about 0.1 eV, is highest (1.25) at −1.25 eV. Within 1.5 eV of the Fermi level it is lowest (0.42) at +0.35 eV.", "The remaining notes are on the crystal's structure and ground state.", "In its magnetic order, a distortion strains the crystal by up to 0.7% and shifts atoms by up to 0.03 Å, which is averaged out in the structure that is given."]}, "run_times": {"this_property": ["Our DFT code, r²SCAN+rVV10 single point with density of states (24 atoms, 120 k-points, 630-point k-mesh for the density of states, spin-polarised): 7.8 min on 16 vCPUs (Intel Xeon)."]}}